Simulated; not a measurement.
{"formula": "SnTe", "space_group": "Fm-3m", "property": "an error bar on a formation energy", "method": {"name": "BEEF-vdW's ensemble, starting from the crystal as relaxed in r²SCAN+rVV10", "program": "VASP 6.6.1", "settings": {"compare": "elements"}, "run_in": "BEEF-vdW", "as_run": ["Energies in BEEF-vdW, by VASP. Each spread is one standard deviation over its ensemble of functionals, with the structures and densities held.", "The crystal was relaxed again in BEEF-vdW, and its volume grew by 7.5%."], "by_quantity": ["formation energy: BEEF-vdW, with its ensemble's spread"], "in_general": "The crystal, its elements and competing phases are relaxed in BEEF-vdW, a trained functional with an ensemble of variants (Wellendorff et al., 2012). Of our 124 nonmagnetic compounds, 65% had a measured enthalpy within one spread. BEEF-vdW's formation enthalpies were 0.18 eV per atom too shallow for insulators, 0.12 for carbides, nitrides and borides, and about right for intermetallics. The spread misses errors that all variants share, as in NiO. VASP gives the energies, their parts, forces and stresses, and ASE makes the ensemble's members from the parts. Our own scripts step the structures to their minima, take differences between phases, and work out the members' spread and shares."}, "notes": ["Energies in BEEF-vdW, by VASP. Each spread is one standard deviation over its ensemble of functionals, with the structures and densities held.", "It wasn't set against any competing phase."], "values": {"formation_energy_in_BEEF-vdW_in_eV_per_atom": -0.295, "spread_of_the_formation_energy_over_BEEF-vdW's_ensemble_in_eV_per_atom": 0.041}, "structure": {"cell": {"a": 6.33}, "sites": [["Sn", "4a", 0, 0, 0], ["Te", "4b", 0.5, 0.5, 0.5]], "relaxed_in": "r²SCAN+rVV10", "starting_structure": "a measured one from the Crystallography Open Database"}, "notes_on_the_results": {"notes": ["The crystal was relaxed again in BEEF-vdW, and its volume grew by 7.5%.", "Formation energy: −0.295 eV per atom, with a spread of 0.041, from grey Sn (space group Fd-3m) and trigonal Te (space group P3_121)."], "on_the_method": {"uncertainty_of_the_calculation": {"formation energy": "0.04 eV per atom"}}}, "run_times": {"this_calculation": ["VASP, BEEF-vdW single point (2 atoms, 4×4×4 k-mesh, light settings): 10 s on 16 vCPUs (Intel Xeon).", "The learned potential PET-OMat, finite-difference Hessian to precondition DFT's relaxation, 3 runs (2 atoms): 9 to 10 s each on 4 vCPUs (AMD EPYC), summing to 28 s.", "VASP, BEEF-vdW relaxation, 3 runs (2 atoms): from 44 s (7×7×7 k-mesh, 3 steps) to 58 s (9×9×9 k-mesh, 4 steps) on 16 vCPUs, summing to 2.6 min.", "VASP, BEEF-vdW single point with its error ensemble, 3 runs: from 13 s (3 atoms, 240 k-points) to 30 s (2 atoms, 11×11×11 k-mesh) on 16 vCPUs (AMD EPYC), summing to 60 s.", "Together these used 63 vCPU-minutes."]}}